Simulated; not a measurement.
{"formula": "CaNi4Cu", "space_group": "F-43m", "property": "relaxed structure and formation energy", "method": {"name": "r²SCAN", "program": "dft", "known_error": "On magnetic metals in our tests, it missed measured formation enthalpies by 0.08 eV per atom and volumes by 2% on average. Its competing phases and elements may have used any of our builds. Put on one zero, their energies agreed within 0.13 meV per atom in nine of ten, but about one magnetic run in fifty ended in another state."}, "notes": ["A learned potential took the relaxation's first steps, and DFT finished it. No distortion of lower symmetry was looked for, except any that an order of spins or orbitals brings, so the crystal may be unstable against one.", "The hull is built from a list of measured and predicted phases of these elements, in the same method. Most of those were relaxed by a learned potential and then loosely by DFT, which in a few left the potential's cell as it was.", "In our tests the cohesive energies of 22 transition metals missed by 0.4 eV per atom on average, and a compound carries its elements' errors in proportion.", "The states at the Fermi level are averaged over about 0.1 eV.", "The formation energy is relative to fcc Ca, ferromagnetic fcc Ni and fcc Cu.", "r²SCAN can give a metal moments that are too large, or that the real one lacks, and can choose the wrong order."], "values": {"formation_energy_eV_per_atom": 0.03, "energy_above_hull_meV_per_atom": 120, "cohesive_energy_eV_per_atom": 4.07, "band_gap_eV": 0.0, "states_at_fermi_level_per_eV_per_atom": 0.73, "unenhanced_sommerfeld_coefficient_mJ_per_K2_per_mol_of_atoms": 1.72, "density_g_per_cm3": 7.09, "volume_Å3_per_atom": 13.2, "magnetic_order": "ferromagnetic", "kind_of_order_is_decided_in_this_method": true, "net_moment_μB_per_formula_unit": 1.86, "dimensions_of_bonding": 3, "is_polar": false, "nearest_neighbours_Å": {"Ni–Ni": 2.39, "Ni–Cu": 2.82, "Ca–Ni": 2.83}, "neighbours": {"Ca": "12 Ni at 2.83 Å and 4 Cu at 2.95 Å", "Ni": "6 Ni (3 at 2.39 and 3 at 2.43 Å), 3 Cu at 2.82 Å and 3 Ca at 2.83 Å [icosahedron]", "Cu": "12 Ni at 2.82 Å and 4 Ca at 2.95 Å"}, "lowest_mixture_of_other_formulas": [{"formula": "Ca2Ni7", "space_group": "R-3m", "share_of_atoms": 0.562, "formation_energy_eV_per_atom": -0.105, "structure_is_from": "the Materials Project"}, {"formula": "CaNiCu4", "space_group": "P-6m2", "share_of_atoms": 0.25, "formation_energy_eV_per_atom": -0.116, "structure_is_by_analogy": true}, {"formula": "Ni", "share_of_atoms": 0.188}], "energy_above_that_mixture_meV_per_atom": 118}, "structure": {"cell": {"a": 6.817}, "sites": [["Ca", "4a", 0, 0, 0], ["Ni", "16e", 0.6242, 0.6242, 0.6242], ["Cu", "4c", 0.25, 0.25, 0.25]], "relaxed_in": "r²SCAN", "before_relaxation": {"source": "a calculated one from the Alexandria database", "space_group": "F-43m", "cell": {"a": 6.881}, "sites": [["Ca", "4a", 0, 0, 0], ["Ni", "16e", 0.6243, 0.6243, 0.6243], ["Cu", "4c", 0.25, 0.25, 0.25]]}}, "notes_on_the_results": {"notes": ["The crystal lies 120 meV per atom above another structure of this formula, one built by analogy with a form of LaNi₄Cu, in space group P-6m2. That structure has a formation energy of −0.090 eV per atom and 13.6 Å³ per atom, and is listed with 6 atoms in its primitive cell. On its own mesh of k-points, that structure's gap is zero in r²SCAN."]}, "run_times": {"relaxation_and_ground_state": ["The learned potential PET-OMat, first guess at the structure, which DFT may not use (6 atoms): 7 s on 4 vCPUs (Intel Xeon).", "r²SCAN single point, 8 runs: from 6 s (6 atoms, 432 k-points, light settings) to 62 s (12 atoms, 216 k-points, spin-polarised, light settings) on 4 vCPUs (Intel Xeon), summing to 3.1 min.", "r²SCAN relaxation, 2 runs (6 atoms, 8×8×8 k-mesh): 12 s (5 steps) and 18 s (spin-polarised, 4 steps) on 4 vCPUs (Intel Xeon).", "r²SCAN single point, 4 runs (spin-polarised, light settings): from 97 s (12 atoms, 216 k-points) to 6.6 min (12 atoms, 256 k-points) on 4 vCPUs (Intel Xeon), summing to 17 min.", "r²SCAN single point with band energies (6 atoms, 10×10×10 k-mesh, bands at 108 k-points, spin-polarised): 37 s on 4 vCPUs (Intel Xeon).", "Together these used 84 vCPU-minutes."]}}